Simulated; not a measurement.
{"formula": "NbRu2Zn", "space_group": "P4/mmm", "property": "Bader charges", "method": {"name": "r²SCAN, with Bader's analysis of the density", "program": "our DFT code", "known_error": "In our tests on over 100 crystals, our DFT code's and VASP's mean charges of an element differed by 0.01 e in the median, and by about 0.3 e at most, in perchlorates, where our DFT code's match a calculation with all the electrons."}, "notes": ["A Bader charge is not an oxidation state: in a salt it's usually smaller, and in an alloy it also counts how the atoms share the space.", "Our own script averages the atoms' charges, and gives any maximum of the density on a bond between two like atoms of a non-metal or metalloid to those atoms.", "Electrons between the atoms, as in an electride, count as an atom's unless the density has a maximum there."], "structure": {"cell": {"a": 4.246, "c": 3.205}, "sites": [["Nb", "1a", 0, 0, 0], ["Ru", "2e", 0, 0.5, 0.5], ["Zn", "1c", 0.5, 0.5, 0]], "relaxed_in": "r²SCAN", "starting_structure": "a calculated one from the Open Quantum Materials Database"}, "values": {"mean_charges_e": {"Nb": 1.29, "Ru": -0.76, "Zn": 0.23}, "mean_basin_volumes_Å3": {"Nb": 12.4, "Ru": 17.1, "Zn": 11.3}}, "ground_state": {"method": "r²SCAN", "program": "our DFT code", "energy_above_hull_meV_per_atom": 48, "magnetic_order": "none"}, "notes_on_the_results": {"notes": ["The remaining notes are on the crystal's structure and ground state.", "The crystal lies 48 meV per atom above another structure of this formula, one from the Materials Project in space group Fm-3m."]}, "run_times": {"this_property": ["Our DFT code, r²SCAN single point with Bader charges (4 atoms, 3,630 k-points): 54 s on 4 vCPUs (Intel Xeon)."]}}